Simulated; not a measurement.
{"step": "In–O + H₂ → In–H + H–O", "site": "one of the stack's own In–O bonds", "place": "0.5 Å into the amorphous Al₂O₃ from interface 1, the upper cation-terminated (001) face of InP under Al₂O₃", "stack": "Al₂O₃ on In-terminated InP(001)", "series": ["the step X–Y + H₂ → X–H + H–Y (X and Y are the bond's own atoms), at the bonds of one interface in a stack of Al₂O₃ on In-terminated InP(001), at interface 1, the upper cation-terminated (001) face of InP under Al₂O₃"], "model": "The clean cell has 262 atoms and is 11.8 × 11.8 Å in the plane. It repeats 19 Å of InP and 13 Å of amorphous Al₂O₃, with no vacuum. The cell is a periodic stack of 19 Å of InP(001), at its own r²SCAN lattice in the plane, and 13 Å of amorphous Al₂O₃, of about 3.2 g/cm³. The channel's two faces have 34 In–O and 2 In–H bonds. The film has just enough oxygen to close every shell. The learned potentials NEP89 and PET-MAD melted the film and cooled it over about 140 ps, with restraints that kept the faces' chosen bonds, the layers and a small dipole, and kept it from crystallising. It was chosen from several such quenches for a clean gap and a weak field in the channel, in r²SCAN, as Al₂O₃ on cation-terminated In₀.₅Ga₀.₅As(001), whose elements were then changed. r²SCAN made and undid 12 defects in it, to let it settle, and relaxed its atoms and its period. A real interface has many local structures, and this is only one model. The disorder of so small a cell leaves a built-in field of about 0.5 V/nm in the film, in HSE06, which shifts its levels with depth.", "method": "Plane-wave PAW DFT in our DFT code, with waves that fade out about a cutoff of 510 eV and end at 561, the one k-point (¼, ¼, ¼) and 0.01 eV of Gaussian smearing. A model of springs sketched routes for this step, with its possible partners and the sides from which they meet. A learned potential followed those, and proposed 2 routes. The meta-GGA r²SCAN took a single point at each one's top, and relaxed the ends of each, with all atoms free in a fixed lattice. It ran a climbing-image nudged elastic band of five inner images on 1 of them. The screened hybrid HSE06 then relaxed that route's ends and band again. The values in the double range-separated hybrid HISS are single points on HSE06's structures. The values in r²SCAN+rVV10 and the GGA RPBE are single points on r²SCAN's structures. The periodic images of each stage's fitted dipole are removed by this study's own model of layered dielectrics. Every functional's start, top and end were solved with a search for lower electronic states. This is one step at one site of one model, and another mechanism can be lower. The energies have no vibrations, tunnelling or temperature.", "known_errors": "Against 10 measured activation energies of H₂'s reaction with dangling bonds and of the H's loss, with zero-point terms, HSE06 was 0.35 eV off on average (16% of their size). That missed our marks, but beat predicting no change between like cases. The others' mean misses were: HISS 0.36 eV (17%), r²SCAN 0.39 eV (18%). At the Si and Ge of a channel, its barriers counted from H₂ in the gas were on average 0.33 eV too low (21%), and its energies to free an H atom 0.48 eV too high (18%). Some of the measured barriers count from H₂ dissolved in the oxide, which could move that first error by 0.1 eV (6%) either way. Those are all in Si, SiGe, SiC or SiO₂, and no other material's, passivant's or step's energy was checked. In 162 cases drawn at random, a wider search from another seed found a top over 0.1 eV lower in r²SCAN for 11, by up to 1.05 eV (65% of its barrier). In 124 cases, VASP's r²SCAN barrier on the same structures differed by 0.01 eV on average (0.9%).", "notes": ["In HSE06 and r²SCAN no part of the molecule ends on the bond's own In101.", "In HSE06 and r²SCAN an atom over 5 Å away moves by over 0.4 Å between the ends, so the energies may include a change in the stack itself.", "In HSE06, HISS, r²SCAN, r²SCAN+rVV10 and RPBE the end has spin or a change of bonds elsewhere in the stack. Its energy then depends on this thin cell, so no barrier or reaction energy uses it."], "conventions": "The reaction energy is the end's less the start's. Each is this route's own local minimum, with the reactants or the products side by side, and their lowest form can lie well under it. Atoms keep their numbers in the clean stack, but for added ones and the site's own H, which follow those, and z runs across the layers. Each near atom is given in one periodic image, so a bond may cross the cell's edge. An IAO charge is an atom's charge in our DFT code's intrinsic atomic orbitals.", "bonds_in_HSE06": {"broken": ["P96–In99", "In101–O235", "H263–H264"], "formed": ["In99–O137", "In100–H263", "O235–H264"]}, "barrier_eV": {"HSE06": 0.29, "HISS": 0.36, "r²SCAN": 0.28, "r²SCAN+rVV10": 0.28, "RPBE": 0.24}, "eV over the neutral site alone and H₂ in the gas": {"start": {"HSE06": 0.62, "HISS": 0.58, "r²SCAN": 0.56, "r²SCAN+rVV10": 0.46, "RPBE": 0.92}, "top": {"HSE06": 0.91, "HISS": 0.93, "r²SCAN": 0.84, "r²SCAN+rVV10": 0.74, "RPBE": 1.16}}, "agreement_of_the_functionals": {"spread_of_the_barrier": "0.12 eV, or 41% of HSE06's barrier"}, "paths": {"HSE06": {"distance_along_it_angstrom": [0.0, 0.64, 1.44, 2.05, 2.59, 3.32, 3.45], "uncorrected_energy_eV": [0.0, 0.04, 0.11, 0.29, 0.0, -0.07, -0.07], "lengths_angstrom": {"P96–In99": [2.8, 2.8, 2.82, 2.84, 2.88, 3.41, 3.47], "In99–O137": [3.2, 3.22, 3.18, 3.09, 2.99, 2.31, 2.28], "In100–H263": [2.38, 2.36, 2.3, 2.08, 1.9, 1.9, 1.9], "In101–O235": [2.43, 2.77, 3.1, 3.09, 3.13, 3.12, 3.12], "In101–H263": [2.53, 2.49, 2.53, 2.53, 2.42, 2.35, 2.35], "O235–H264": [2.6, 2.22, 1.85, 1.31, 0.99, 0.99, 0.99], "H263–H264": [0.76, 0.76, 0.77, 0.94, 1.48, 1.52, 1.53]}}, "r²SCAN": {"distance_along_it_angstrom": [0.0, 0.49, 1.01, 1.95, 2.35, 2.81, 3.24], "uncorrected_energy_eV": [0.0, 0.03, 0.07, 0.28, 0.11, 0.08, 0.05], "lengths_angstrom": {"P96–In99": [2.78, 2.78, 2.78, 2.83, 2.84, 3.06, 3.39], "In99–O137": [3.22, 3.24, 3.23, 3.09, 3.04, 2.64, 2.31], "In100–H263": [2.37, 2.35, 2.31, 2.05, 1.91, 1.9, 1.89], "In101–O235": [2.45, 2.7, 2.97, 3.1, 3.12, 3.13, 3.12], "In101–H263": [2.52, 2.5, 2.51, 2.55, 2.49, 2.37, 2.36], "O235–H264": [2.55, 2.25, 1.99, 1.3, 1.02, 1.0, 1.0], "H263–H264": [0.75, 0.75, 0.76, 0.95, 1.37, 1.47, 1.47]}}}, "hydrogen's_vibrations_in_r²SCAN": {"moving_atoms_with_all_others_held": ["H263", "H264"], "harmonic_modes_per_cm": {"start": [320, 382, 458, 712, 776, 4132], "top": ["487i", 558, 839, 1317, 1419, 1797], "end": [658, 731, 858, 1222, 1237, 2940], "H₂ in the gas": [4437]}, "zero_point_energy_to_add_eV": {"barrier": {"H": -0.053, "D": -0.037}, "top_over_H₂_in_the_gas": {"H": 0.09, "D": 0.07}, "reverse_barrier": {"H": -0.106, "D": -0.075}, "reaction_energy": {"H": 0.054, "D": 0.038}}}, "rates": {"about": "Estimates as (kT/h) exp(−barrier/kT), with any zero-point term above, and with no entropy or tunnelling. They are for atoms that already lie as at that end, so the supply of a reactant isn't in them. A barrier under 0.15 eV has none, nor has a path with no top between its ends, or an end that is held or that lies over a dip. The isotope ratio is from the harmonic partition functions of the modes above. An error of 0.1 eV is a factor of 18 at 125 °C, and of 6 at 400 °C.", "forward at 125 °C": {"log10_per_second": {"HSE06": 9.9, "HISS": 9.0, "r²SCAN": 10.0, "r²SCAN+rVV10": 10.0, "RPBE": 10.6}, "spread_in_decades": 1.6, "rate_over_that_with_D_for_every_moving_H": 2.5}, "forward at 400 °C": {"log10_per_second": {"HSE06": 11.4, "HISS": 10.8, "r²SCAN": 11.4, "r²SCAN+rVV10": 11.4, "RPBE": 11.7}, "spread_in_decades": 0.9, "rate_over_that_with_D_for_every_moving_H": 2.1}}, "electrons_in_HSE06": {"gap of InP, eV": 1.32, "start": {"iao_charges": {"H263": 0.04, "H264": 0.04, "In101": 0.97, "O235": -0.9}}, "top": {"iao_charges": {"H263": -0.18, "H264": 0.22, "In101": 0.91, "O235": -0.86}}, "end": {"iao_charges": {"H263": -0.24, "H264": 0.36, "In101": 0.85, "O235": -0.78}}}, "ends_in_HSE06": {"start": [{"atom": "H263", "bonds_angstrom": {"H264": 0.758}}, {"atom": "H264", "bonds_angstrom": {"H263": 0.758}}, {"atom": "In101", "bonds_angstrom": {"O108": 2.114, "O113": 2.18, "O235": 2.43, "P90": 2.724, "P95": 2.773}}, {"atom": "O235", "bonds_angstrom": {"Al177": 1.776, "Al180": 1.829, "In101": 2.43}, "bond_angles_degrees": [93.2, 109.0, 156.9]}], "end": [{"atom": "H263", "bonds_angstrom": {"In100": 1.898}}, {"atom": "H264", "bonds_angstrom": {"O235": 0.989}}, {"atom": "In101", "bonds_angstrom": {"O108": 2.147, "O113": 2.204, "P90": 2.559, "P95": 2.691}, "bond_angles_degrees": [90.6, 96.5, 99.6, 104.0, 125.2, 145.3]}, {"atom": "O235", "bonds_angstrom": {"H264": 0.989, "Al177": 1.89, "Al180": 1.96}, "bond_angles_degrees": [92.8, 100.7, 164.4]}]}, "near_atoms_in_HSE06_angstrom": {"start": {"H264": [-0.32, 0.32, -1.31], "H263": [-0.82, 0.88, -1.44], "O235": [0.52, 0.21, 1.15], "Al180": [-1.16, 0.77, 1.62], "Al177": [2.0, -0.75, 1.25], "In100": [-2.24, -1.02, -1.26], "In101": [0.94, 2.19, -0.2], "O112": [-2.44, 0.04, 0.62], "O113": [-0.82, 2.43, 1.06], "O106": [2.14, -1.92, -0.09], "P95": [2.18, 0.75, -2.21], "P92": [-0.53, -2.49, -2.27], "O116": [3.5, 0.17, 0.68], "In87": [0.87, -0.87, -3.7], "O173": [2.01, -1.83, 2.7], "O211": [-1.98, 0.58, 3.29], "P90": [-0.47, 3.3, -2.24], "O108": [2.68, 3.2, 0.48], "P91": [-3.72, 0.69, -2.31], "O149": [2.16, 1.91, 3.47], "Al210": [-0.77, 3.98, 2.07], "O137": [-1.76, -4.08, 1.0], "O167": [1.1, 3.93, 2.44], "Al241": [2.83, 3.19, 2.29], "In82": [-2.09, 2.04, -3.76], "O110": [-0.7, 5.07, 0.48], "In99": [-4.71, -3.9, -0.22], "P96": [5.36, -2.58, -1.96]}, "top, those over 0.1 Å from the start": {"H264": [0.0, 0.0, 0.0], "H263": [-0.33, 0.23, -0.85], "O235": [0.35, -0.11, 1.26], "In100": [-2.08, -0.84, -1.18], "In101": [0.87, 2.42, -0.43], "O112": [-2.54, 0.17, 0.69], "O113": [-0.69, 2.37, 1.08], "P90": [-0.54, 3.4, -2.34], "In99": [-4.62, -3.84, -0.21]}, "end, those over 0.1 Å from the start": {"H264": [0.15, -0.2, 0.33], "H263": [-0.48, 0.43, -0.91], "O235": [0.36, -0.18, 1.29], "Al180": [-1.27, 0.81, 1.72], "Al177": [2.11, -0.89, 1.29], "In100": [-2.01, -0.66, -1.19], "In101": [0.85, 2.32, -0.5], "O112": [-2.62, 0.25, 0.74], "O113": [-0.67, 2.36, 1.1], "O173": [2.05, -1.93, 2.73], "O211": [-1.96, 0.59, 3.39], "P90": [-0.5, 3.38, -2.39], "O108": [2.58, 3.2, 0.42], "O137": [-1.93, -4.12, 1.04], "In99": [-3.91, -4.0, -0.08]}}, "run_times": ["r²SCAN relaxation in our DFT code (262 atoms): 101 s on 16 vCPUs (AMD EPYC).", "r²SCAN single point with a search for lower states in our DFT code, 4 runs (262 to 264 atoms): 168 to 302 s each on 16 vCPUs (AMD EPYC, Intel Xeon).", "sketches of the reaction's routes from a model of springs: 7 s on 2 vCPUs (AMD EPYC).", "searches for saddles and their ends with a learned potential, and not DFT (264 atoms): 26 s on one shared H100.", "r²SCAN single point in our DFT code, 2 runs (264 atoms): 63 to 71 s each on 16 vCPUs (AMD EPYC).", "r²SCAN relaxation of a reaction's end in our DFT code, 4 runs (264 atoms): 201 to 906 s each on 16 vCPUs (AMD EPYC, Intel Xeon 6975P-C, Intel Xeon Platinum 8259CL).", "r²SCAN elastic band in our DFT code (264 atoms): 1,047 s on 32 vCPUs (AMD EPYC 9755).", "HSE06 relaxation in our DFT code (262 atoms): 233 s on 32 vCPUs (AMD EPYC).", "HSE06 single point with a search for lower states in our DFT code (262 atoms): 54 s on one H200.", "HSE06 relaxation of a reaction's end in our DFT code, 2 runs (264 atoms): 245 to 246 s each on 32 vCPUs (AMD EPYC).", "HSE06 elastic band in our DFT code (264 atoms): 3,683 s on 32 vCPUs (Intel Xeon).", "HSE06 single point with a search for lower states in our DFT code, 3 runs (264 atoms): 45 to 46 s each on one H100.", "HISS single point with a search for lower states in our DFT code, 3 runs (264 atoms): 60 to 61 s each on one H100.", "HISS single point with a search for lower states in our DFT code (262 atoms): 61 s on one H200.", "RPBE single point with a search for lower states in our DFT code, 4 runs (262 to 264 atoms): 110 to 156 s each on 16 vCPUs (AMD EPYC).", "r²SCAN+rVV10 single point with a search for lower states in our DFT code, 4 runs (262 to 264 atoms): 140 to 317 s each on 16 vCPUs (AMD EPYC, Intel Xeon).", "r²SCAN displacements of hydrogen in our DFT code, 3 runs (264 atoms): 512 to 827 s each on 16 vCPUs (AMD EPYC, Intel Xeon)."]}